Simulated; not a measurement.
{"formula": "Sr2CdWO6", "space_group": "I4/m", "property": "band gap", "method": {"name": "HSE06, without phonons or spin–orbit coupling, but for the values that name the coupling", "program": "dft"}, "notes": ["The change that spin–orbit coupling makes to the gap is from HSE06 made self-consistent with it.", "Coordinates of k are in the reciprocal axes of the conventional cell.", "The remaining notes are on the crystal's structure and ground state.", "A real form can lie above another if it is made at high pressure or temperature. DFT can also misrank two forms, as r²SCAN puts rutile above anatase, and hcp Co above bcc."], "caution": "The crystal's structure or ground state is in some doubt; see the notes after the results.", "values": {"band_gap_eV": 4.64, "gap_type": "direct", "valence_top_at": "zone-boundary point k = (0.5, 0.5, 0)", "conduction_bottom_at": "zone-boundary point k = (0.5, 0.5, 0)", "least_direct_gap_eV": 4.64, "band_gap_with_spin_orbit_eV": 4.57, "least_direct_gap_with_spin_orbit_eV": 4.57}, "structure": {"cell": {"a": 5.724, "c": 8.325}, "sites": [["Sr", "4d", 0, 0.5, 0.25], ["Cd", "2a", 0, 0, 0], ["W", "2b", 0, 0, 0.5], ["O", "4e", 0, 0, 0.2691], ["O", "8h", 0.2082, 0.3356, 0]], "relaxed_in": "r²SCAN", "starting_structure": "a calculated one from the Materials Project"}, "ground_state": {"method": "r²SCAN", "program": "dft", "energy_above_hull_meV_per_atom": 17, "band_gap_eV": 3.57, "band_gap_with_spin_orbit_eV": 3.49, "magnetic_order": "none"}, "notes_on_the_results": {"notes": ["The remaining notes are on the crystal's structure and ground state.", "The crystal lies 17 meV per atom above another structure of this formula, one from the Materials Project in space group P2_1/c."], "on_the_method": {"known_error": "In our tests on 35 oxides of early transition metals to which it gave over 4 eV, HSE06's gap was always wider than the measured one, mostly an edge of absorption, by 1.0 eV on average."}}, "run_times": {"this_property": ["HSE06 single point with band energies, 2 runs (10 atoms): 9 s (3×3×3 k-mesh, bands at 1 k-point) and 18 s (4×4×4 k-mesh, bands at 3 k-points) on 16 vCPUs (AMD EPYC).", "HSE06+SOC single point with band energies (10 atoms, 3×3×3 k-mesh, bands at 1 k-point): 54 s on 16 vCPUs (AMD EPYC).", "Together these used 22 vCPU-minutes."]}}